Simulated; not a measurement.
{"formula": "KLi2BO3", "space_group": "Pnma", "property": "band gap", "method": {"name": "HSE06, without phonons or spin–orbit coupling, but for the values that name the coupling", "program": "dft"}, "notes": ["Coordinates of k are in the reciprocal axes of the conventional cell."], "values": {"band_gap_eV": 5.97, "gap_type": "direct", "valence_top_at": "Γ", "conduction_bottom_at": "Γ", "least_direct_gap_eV": 5.97, "band_gap_with_spin_orbit_eV": 5.97}, "structure": {"cell": {"a": 7.924, "b": 6.382, "c": 6.433}, "sites": [["K", "4c", 0.0061, 0.25, 0.1042], ["Li", "8d", 0.1402, 0.0398, 0.5344], ["B", "4c", 0.3454, 0.25, 0.8292], ["O", "4c", 0.4621, 0.25, 0.9924], ["O", "8d", 0.2111, 0.5597, 0.2571]], "relaxed_in": "r²SCAN", "starting_structure": "a measured one from the Crystallography Open Database"}, "ground_state": {"method": "r²SCAN", "program": "dft", "energy_above_hull_meV_per_atom": 0, "band_gap_eV": 4.91, "magnetic_order": "none"}, "notes_on_the_results": {"notes": ["The valence bands are as high at a point near k = (0.33, 0, 0), to within 0.01 eV.", "Spin–orbit coupling doesn't change the gap in r²SCAN on this structure, and so is taken not to change HSE06's."], "on_the_method": {"known_error": "In our tests on crystals other than halides to which it gave 4 to 6 eV, HSE06 missed 14 measured band gaps by 0.4 eV on average, nearly always too narrow, and 28 edges of absorption by as much, either way."}}, "run_times": {"this_property": ["HSE06 single point with band energies (28 atoms, 3×3×3 k-mesh, bands at 7 k-points): 27 s on 16 vCPUs (AMD EPYC).", "r²SCAN+SOC single point with band energies (28 atoms, 36 k-points, with a search for the band edges over many further k-points): 15 s on 16 vCPUs (AMD EPYC).", "Together these used 11 vCPU-minutes.", "Of these, the runs added for a study of the band edges with spin–orbit coupling (methods run: r²SCAN+SOC) used 4.0 vCPU-minutes.", "A calculation may also rest on runs that weren't added for it."]}}